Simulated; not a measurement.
{"film": "Ni2Si", "face": "δ-Ni₂Si(100)", "precursor": "Ni(CO)4", "co_reactants": ["Si3H8"], "about": "A calculated cycle of thermal atomic layer deposition (ALD), in growth on one face of the film itself, so it says nothing of nucleation on another material. Its values are calculated, and use a measurement only where they say so. The precursor and the process may never have been tried, and volatility wasn't calculated. * marks an adsorbed species, (g) a gas and (s) a solid. Formulas show which atoms are joined, and no multiple bonds.", "caveat": "In rev-vdW-DF2's tests of this slab with Cl, CO and an adatom, a finer k-mesh than the energies' moved an energy of adsorption by up to 0.007 eV (0.5%), a wider cell (where the site was the same) by 0.009 eV (0.7%), and more held layers by 0.07 eV (5.0%), where the percentages are of those energies' mean size. The film is taken to be this form of the crystal, though it may grow in another, or be amorphous.", "series": ["Thermal ALD on δ-Ni₂Si(100) with Si3H8, in which the metal's precursor changes", "Thermal ALD on δ-Ni₂Si(100) from Ni(CO)4, in which the co-reactant changes", "Thermal ALD from Ni(CO)4 and Si3H8, in which the film or its face changes"], "conditions": "Ni(CO)4 at 10 Pa for 2 s, then Si3H8 at 100 Pa for 10 s, each followed by 5 s in vacuum.", "method": {"slab": "The slab was cut from the crystal at rev-vdW-DF2's lattice (a = 5.016, b = 3.715, c = 7.040 Å), and is 6.9 Å thick, with its lowest 44% of atoms held and Ni outermost. In rev-vdW-DF2 it had the lowest surface energy, by only 1 to 3%, of 57 endings of 9 low-index faces that aren't polar, each in its smallest cell, at chemical potentials midway between those of the film's equilibria with its two neighbouring solids.", "dft": "Plane-wave PAW DFT in our DFT code. Each adsorbed fragment and each step was calculated alone on a slab about 11 to 14 Å wide. Learned potentials proposed poses and paths, and rev-vdW-DF2 gave the structures and the adsorbates' harmonic vibrations. r²SCAN+rVV10, optB88-vdW and RPBE are single points on those. optB88-vdW is close kin to rev-vdW-DF2, so their agreement shows little. RPBE has no dispersion, and can leave a molecule unbound on those structures, which acts as a false barrier to its landing, so its kinetics means little for bulky precursors.", "network": "The steps were listed by rule: the loss of each ligand, the scissions of small fragments, chosen transfers of H and of ligands, and the ways to volatile products. A step outside that list may be faster. A metal complex or silane that any of our cycles doses is taken only in the pose in which it lands, even where a step makes it on the face. Some have a form that is lower by 0.2 to about 2 eV, so such a step can be far too slow. No step here joins C* to C2*, which can matter. ", "rates": "Harmonic transition-state theory, on the adsorbates' own modes less a saddle's lowest, with those under 50 cm⁻¹ raised to that, and ideal gases with their full entropy. There's no tunnelling, and equivalent paths count once. Diffusion and a molecule's landing in its adsorbed state are assumed to have no barrier. An atom joins or leaves a solid, with no barrier, as a bare adatom. On a flat face a lone one usually lies well above the solid, so the last ligand may leave more easily at a real step or island. A metal atom can also do so with one of the face's O, as at a kink, and in a further run with one halogen. Either can give etching, which may or may not be real. Where DFT's layers of a compound film's own elements, or of Al or Zn, gather into islands, atoms also pass straight between those and the solids, which can speed etching as well as growth, though a step's values are a lone adatom's. Other atoms first have to leave theirs.", "simulation": "Our own mean-field rate equations, with 15 sites a nm² and nothing fitted to measurements, ran from the clean face for up to 100 cycles. Residues can go on building up for thousands, so even a growth that isn't marked as still changing may later fall, or stop. By-products never return, one with a metal, Si or B but no C or H leaves no faster than its vapour pressure in that functional allows (where it isn't also a reactant, and the calculated solids and 100 Pa of O2 can make it up; RPBE's is often many powers of ten above the others', and can give false etching), and the face keeps its structure. In a cycle, residues stay on top and block the face, and a solid that their chemical potentials favour is only noted. The precursor was also run by itself, on the steps that all its cycles on this face share, and once more with its metal's carbides, nitrides, oxides and phosphides free to grow and one atomic layer of the film within reach. Any carbon of its own can also become graphite, with no barrier, in a third such run, and in no other. In those three its own O, and its N except on a nitride, are crowded as its other fragments are. No other solid has a surface of its own, so the model can miss the growth of an oxide that ends a real window. The cycles ended sooner only where they repeated exactly, or were very slow to integrate. Any others are marked as still changing if their deposit varied by over 5% plus 0.005 atoms a nm² in the last 30, unless they swing. A swing's mean can depend on the time steps. The metal and each calculated compound of the film's two elements can grow, with no barrier to nucleation or to mixing, though a bare metal atom reaches a compound only through its pure solid, and one atomic layer of the earlier film can react in each cycle, or in the whole of a reactant's run by itself. Many windows rest on that depth. Si or B that nothing takes up stays adsorbed, so its dose limits itself by assumption. Bare foreign adatoms that are under 1e-20 a site name no solid, unless the face also holds islands of them, or bare carbon chains.", "crowding": "A fragment's binding weakens as in DFT's layers of it, or of one with the same two or more atoms other than H, and steeply beyond the densest, which a small cell can make too sharp for a large ligand. Any other, and NH3, is raised by the layer's spreading pressure times its van der Waals footprint, and if it's volatile by at most its binding. Any attraction in DFT's layers is left out, unless single atoms gather into islands. A gas with a calculated vapour pressure counts as volatile above 1e-4 Pa, a sharp switch that can itself start or stop the growth. Only this cycle's own layers lend their curves, so another cycle on this face may crowd the same fragment differently. A molecule that may lie on top of the layer takes almost no room, so one that evaporates slowly can pile up past a layer. A metal complex's saddle is raised as its reactants are, and any other by the mean of its two sides. There are no hydrogen bonds between unlike species, so NH3 and H2O are hindered too much. In 5678 of our rev-vdW-DF2 calculations of a fragment or a saddle in a layer of another, made after this rule was chosen, the mean rise was 0.52 eV, and 0.80 eV by this rule, whose mean error was 0.50 eV (77% of the rises' mean size). 40% of those layers were of O, CO, Cl or F, and 75% on pure metals. A full layer can jam, since a step's products need their whole size in it, which can give a false lack of growth. Growth can be very sensitive to those sizes: making one residue 7% smaller cut one cycle's a hundredfold, and giving fragments that differ only in H their own sizes, in place of one, moved some onsets by over 200 K, in several functionals alike. The model also assumes that H crowds only H, that bare metal atoms crowd only each other, that a co-reactant's own O, N, halogen, Si, B, Al or Zn species crowd only each other (but for O beside a halide or oxide precursor), and that all the rest crowd each other. In DFT's layers those groups do crowd each other. The assumption stands in for a real layer's defects and for reactions on top of it, so the groups' amounts can add up to more than a real face holds. One further run has a single group."}, "checks_against_measurements": ["This model missed our pass mark against published processes (70% of each outcome right, and temperatures within 50 K, better than guessing their median and 75% in order). So did an earlier version, whose cases guided its changes. It ran at its own doses, on flat faces, and is fitted to no case, but wasn't built blind to any. Growth counted, self-limited or not, at any temperature that the paper tried, unless one foreign solid stayed favoured. The figures are rev-vdW-DF2's. Its new cases are too few for a pass. Of 6 processes that grew the metal, it grew it in 3, but all of those are just old cases with one more dose. In 6 that grew an oxide or a nitride, it grew no metal, but nothing else either. For 7 precursors, its temperatures of decomposition were a mean 219 K from the published ones (42% of the absolute temperature; +162 K with its sign), or 120 K (23%; +40 K) if their carbon can become graphite, against 85 K for guessing their median. Many of the published ones are only upper bounds, and one is disputed. On the old cases, which are no test of the changes, it grew the metal in 19 of the 24 that did (RPBE in 4, and rev-vdW-DF2 in 2 if every adsorbate crowds every other), and wrongly in 3 of the 11 that didn't. It was off by 78 K (16%; +58 K) in 18 lowest reported temperatures of growth, against 47 K for guessing, and by 267 K (50%; +255 K) in 8 of decomposition, or 126 K (24%; +37 K) with graphite, against 86 K. Temperatures outside 50 to 650 °C count as those ends, and without graphite 9 of the 15 precursors didn't decompose below 650 °C. Most of the processes that grew the metal burn the ligands of Ru, Rh or Ir, and none confirms the model's growth from a chloride, or of a silicide or an aluminide.", "Against the tabulated enthalpies of 26 whole reactions of 12 precursors (halides, carbonyls and RuO₄), for each molecule of precursor, the mean absolute error was 1.57 eV (47% of the mean size) in rev-vdW-DF2, 1.59 (47%) in r²SCAN+rVV10, 1.94 (57%) in optB88-vdW and 1.76 (52%) in RPBE. Every one was too far uphill in every method, so the methods' spread doesn't show this error. VASP repeated three of them in all but RPBE, and was a further 0.05 to 0.36 eV uphill (2% to 13% of the error). In rev-vdW-DF2, 93 differences between them of over 0.3 eV (5.1 on average) were 15% off, and 95% had the right sign. So rev-vdW-DF2 missed our pass mark (0.5 eV and 15%). For 3 that burn two precursors' ligands, the mean absolute error was 5.53 eV (8.9% of the mean size) in rev-vdW-DF2, 4.46 (7.1%) in r²SCAN+rVV10, 5.67 (9.1%) in optB88-vdW and 4.88 (7.8%) in RPBE. So rev-vdW-DF2 missed our pass mark (the same).", "Against 15 barriers of small molecules on Ru, Rh, Ir and NiAl, derived from measurements (three are those of functionals that match molecular beams, one of them RPBE), the mean absolute error was 0.41 eV (46% of the mean size) in rev-vdW-DF2, 0.50 (55%) in r²SCAN+rVV10, 0.35 (39%) in optB88-vdW and 0.16 (18%) in RPBE. On average rev-vdW-DF2 put the 7 from the gas 0.56 eV (77%) too low, the 5 splittings on the surface 0.29 eV (31%) too low and the 3 recombinations 0.28 eV (22%) too high. In rev-vdW-DF2, 29 differences between them of over 0.2 eV (0.87 on average) were 58% off, and 86% had the right sign. So rev-vdW-DF2 missed our pass mark (0.2 eV and 25%, with differences under 50% off and 85% right in sign). RPBE met it. Trends between faces are barely tested. No measured case had a halogen, a precursor or a large ligand, or was on Mo or a silicide.", "Against 9 binding energies of H, O and small molecules on Ru, Rh and Ir, derived from measurements, the mean absolute error was 0.33 eV (29% of the mean size) in rev-vdW-DF2, 0.49 (43%) in r²SCAN+rVV10, 0.33 (29%) in optB88-vdW and 0.29 (25%) in RPBE. In rev-vdW-DF2, all of them were too strong. RPBE's error is mostly that of NH₃ and two alkanes, which it binds too weakly or not at all. In rev-vdW-DF2, 7 differences between them of over 0.2 eV (0.61 on average) were 25% off, and 100% had the right sign. So rev-vdW-DF2 missed our pass mark (0.2 eV and 25%, with differences under 50% off and 85% right in sign). Trends between faces are barely tested. No measured case had a halogen, a precursor or a large ligand, or was on Mo or a compound."], "this_network": {"fragments": 47, "steps": {"with a saddle": 65, "with no saddle on their lowest proposed path": 2, "with an estimated top": 2}, "layers": 14}, "how_steps_are_given": "Each functional's list is the reaction energy and the barrier (electronic, in eV), and log10 of the rate constant per second at 200, 300 and 400 °C. All are for the bare face, and count from reactants that lie apart, so crowding changes them. A rate is the constant times each reactant's coverage, and a landing's is for one site at its dose's pressure. The bonds and the prefactor are rev-vdW-DF2's, and the prefactor goes with the electronic barrier at 300 °C. The lists of fastest steps rank only scissions, chosen transfers and desorption, and not additions or most other reverse steps, which may be faster.", "cycle": {"simulation": "rev-vdW-DF2's at 50 °C", "outcome": "unlimited growth, off the film's composition", "its last cycle's balance for each Ni atom, to two figures, without traces but with side reactions, which an endless supply of gas can make huge": "Ni(CO)4(g) + 0.67 Si3H8(g) → NiSi2(s) + 4 CO(g) + 2.7 H2(g)", "route": "One closed route along that cycle's net flows, for one unit of NiSi2. Others run beside it, so its net reaction needn't be the balance.", "net": {"reaction": "Ni(CO)4(g) + 2/3 Si3H8(g) → NiSi2(s) + 4 CO(g) + 8/3 H2(g)", "electronic energy, and free energy at 200, 300 and 400 °C with each gas at 1 bar, in eV": {"rev-vdW-DF2": [1.3, -1.82, -2.41, -2.99], "r²SCAN+rVV10": [1.41, -1.72, -2.3, -2.89], "optB88-vdW": [1.51, -1.61, -2.2, -2.79], "RPBE": [1.56, -1.56, -2.15, -2.73]}, "agreement": "The functionals agree on the sign at 300 °C, where they differ by up to 0.26 eV, or 11% of its mean size.", "by_other_methods": {"about": "Enthalpy at 298 K, partly from measurement. The gases and the solid's free atoms are in each method, in Gaussians, with rev-vdW-DF2's vibrations. The atoms condense by their elements' measured enthalpies of sublimation (CRC Handbook, 2000), and a compound forms from its elements in rev-vdW-DF2. It has no spin–orbit coupling, whose lowering of a heavy atom would put deposition further downhill. No rate or simulation uses it. Against the tabulated enthalpies of 12 reductions of gaseous halides and oxides by H₂, the mean absolute error was 0.46 eV (20% of the mean size) in ωB97M-V, 0.55 (23%) in ωB97M(2) and 0.35 (15%) in CCSD(T). So ωB97M-V missed our pass mark (0.5 eV and 15%). On the 26 reactions by which the slabs' methods were checked, the mean absolute error was 0.72 eV (21% of the mean size) in ωB97M-V, 0.85 (25%) in ωB97M(2) and 0.32 (9.4%) in CCSD(T). On the 3 that burn ligands, the mean absolute error was 1.68 eV (2.7% of the mean size) in ωB97M-V, 1.68 (2.7%) in ωB97M(2) and 0.32 (2.1%) in CCSD(T) (on the 1 that gave a value). No scored case had Rh or Ir. The double hybrid ωB97M(2) can break down on Ni and Co complexes: it gives 4.0 eV for Ni(CO)4 → Ni + 4 CO, over twice CCSD(T)'s 1.9. No scored case had Co.", "enthalpy_at_25_°C_eV": {"CCSD(T)": 0.06, "ωB97M-V": -0.81, "ωB97M(2)": 2.36}}}, "doses": [{"dose": "Ni(CO)4", "sum": "Ni(CO)4(g) → Ni(s) + 4 CO(g)", "steps": [{"step": "Ni(CO)4(g) → Ni(CO)4*", "rev-vdW-DF2": [-2.02, 0.0, 3.8, 3.7, 3.7], "r²SCAN+rVV10": [-2.21, 0.0, 3.8, 3.7, 3.7], "optB88-vdW": [-2.09, 0.0, 3.8, 3.7, 3.7], "RPBE": [-0.99, 0.0, 3.8, 3.7, 3.7]}, {"step": "Ni(CO)4* → Ni(CO)3* + CO*, with no saddle by assumption", "note": "Many starts of Ni(CO)4* fell apart as they relaxed on the learned potential PET-MAD, so the simulation lets it split and rejoin with no saddle, beside any path that has one. DFT didn't test that.", "reaction_energy_eV": {"rev-vdW-DF2": -1.9, "r²SCAN+rVV10": -2.14, "optB88-vdW": -1.71, "RPBE": -1.65}}, {"step": "Ni(CO)3* → Ni(CO)2* + CO*", "rev-vdW-DF2": [-0.22, 0.37, 9.1, 9.8, 10.3], "r²SCAN+rVV10": [-0.23, 0.46, 8.2, 9.1, 9.7], "optB88-vdW": [-0.18, 0.33, 9.6, 10.2, 10.7], "RPBE": [-0.34, 0.28, 10.2, 10.7, 11.1], "bonds_at_the_saddle": "Ni–C 3.56 Å", "log10_prefactor": 13.1}, {"step": "Ni(CO)2* → Ni(CO)* + CO*", "rev-vdW-DF2": [-0.34, 0.15, 11.5, 11.8, 12.0], "r²SCAN+rVV10": [-0.34, 0.14, 11.5, 11.8, 12.0], "optB88-vdW": [-0.42, 0.08, 12.2, 12.4, 12.5], "RPBE": [-0.48, 0.09, 12.1, 12.3, 12.4], "bonds_at_the_saddle": "Ni–C 2.24 Å", "log10_prefactor": 13.1}, {"step": "Ni(CO)* → Ni* + CO*", "rev-vdW-DF2": [0.04, 0.47, 7.5, 8.4, 9.0], "r²SCAN+rVV10": [0.05, 0.45, 7.8, 8.7, 9.2], "optB88-vdW": [0.04, 0.52, 7.0, 8.0, 8.7], "RPBE": [0.02, 0.52, 7.1, 8.1, 8.7], "bonds_at_the_saddle": "Ni–C 2.55 Å", "log10_prefactor": 12.6}, {"step": "CO* → CO(g)", "times": "4", "rev-vdW-DF2": [1.84, 1.84, -3.3, 0.0, 2.2], "r²SCAN+rVV10": [2.01, 2.01, -5.1, -1.6, 0.9], "optB88-vdW": [1.78, 1.78, -2.7, 0.4, 2.6], "RPBE": [1.5, 1.5, 0.3, 2.9, 4.7], "log10_prefactor": 16.1}, {"step": "Ni* → Ni(s)", "reaction_energy_eV": {"rev-vdW-DF2": -0.06, "r²SCAN+rVV10": -0.2, "optB88-vdW": -0.02, "RPBE": 0.08}}]}, {"dose": "Si3H8", "sum": "Ni(s) + 2/3 Si3H8(g) → NiSi2(s) + 8/3 H2(g)", "steps": [{"step": "Si3H8(g) → Si3H8*", "times": "2/3", "rev-vdW-DF2": [-3.5, 0.0, 4.9, 4.9, 4.8], "r²SCAN+rVV10": [-3.94, 0.0, 4.9, 4.9, 4.8], "optB88-vdW": [-3.22, 0.0, 4.9, 4.9, 4.8], "RPBE": [-2.22, 0.0, 4.9, 4.9, 4.8]}, {"step": "Si3H8* → SiH3SiH2SiH2* + H*, with no saddle by assumption", "times": "2/3", "note": "Many starts of Si3H8* fell apart as they relaxed on the learned potential PET-MAD, so the simulation lets it split and rejoin with no saddle, beside any path that has one. DFT didn't test that.", "reaction_energy_eV": {"rev-vdW-DF2": -0.68, "r²SCAN+rVV10": -0.74, "optB88-vdW": -0.48, "RPBE": -0.65}}, {"step": "SiH3SiH2SiH2* → SiH2SiH2* + SiH3*", "times": "2/3", "rev-vdW-DF2": [-0.64, 0.18, 10.9, 11.2, 11.4], "r²SCAN+rVV10": [-0.84, 0.11, 11.6, 11.8, 11.9], "optB88-vdW": [-0.59, 0.23, 10.3, 10.7, 11.0], "RPBE": [-0.49, 0.28, 9.8, 10.3, 10.6], "bonds_at_the_saddle": "Si–Si 3.46 Å", "log10_prefactor": 12.7}, {"step": "SiH2SiH2* → 2 SiH2*", "times": "2/3", "rev-vdW-DF2": [0.06, 0.53, 7.5, 8.4, 9.1], "r²SCAN+rVV10": [-0.06, 0.48, 7.9, 8.8, 9.4], "optB88-vdW": [0.18, 0.58, 7.0, 8.0, 8.8], "RPBE": [0.16, 0.58, 7.0, 8.0, 8.8], "bonds_at_the_saddle": "Si–Si 2.90 Å", "log10_prefactor": 13.1}, {"step": "SiH3* → SiH2* + H*", "times": "2/3", "rev-vdW-DF2": [0.37, 0.37, 9.9, 10.5, 11.0], "r²SCAN+rVV10": [0.43, 0.43, 9.4, 10.1, 10.7], "optB88-vdW": [0.39, 0.41, 9.6, 10.3, 10.8], "RPBE": [0.35, 0.37, 9.9, 10.5, 11.0], "bonds_at_the_saddle": "Si–H 2.37 Å", "log10_prefactor": 13.8}, {"step": "SiH2* → SiH* + H*", "times": "2", "rev-vdW-DF2": [0.03, 0.34, 10.3, 10.8, 11.2], "r²SCAN+rVV10": [0.02, 0.41, 9.5, 10.2, 10.7], "optB88-vdW": [0.06, 0.37, 9.9, 10.5, 10.9], "RPBE": [-0.06, 0.3, 10.6, 11.1, 11.5], "bonds_at_the_saddle": "Si–H 2.30 Å", "log10_prefactor": 13.8}, {"step": "SiH* → Si* + H*", "times": "2", "rev-vdW-DF2": [-0.02, 0.22, 11.4, 11.7, 12.0], "r²SCAN+rVV10": [0.17, 0.29, 10.7, 11.1, 11.5], "optB88-vdW": [0.01, 0.29, 10.7, 11.2, 11.5], "RPBE": [-0.05, 0.37, 9.9, 10.5, 10.9], "bonds_at_the_saddle": "Si–H 1.91 Å", "log10_prefactor": 13.7}, {"step": "2 Ni(s) + Si* → Ni2Si(s)", "times": "1/2", "reaction_energy_eV": {"rev-vdW-DF2": -1.16, "r²SCAN+rVV10": -1.23, "optB88-vdW": -1.06, "RPBE": -1.04}}, {"step": "1/3 Ni2Si(s) + Si* → 2/3 NiSi2(s)", "times": "3/2", "reaction_energy_eV": {"rev-vdW-DF2": 0.32, "r²SCAN+rVV10": 0.2, "optB88-vdW": 0.32, "RPBE": 0.39}}, {"step": "2 H* → H2*", "times": "8/3", "rev-vdW-DF2": [-0.04, 0.4, 9.3, 10.1, 10.7], "r²SCAN+rVV10": [-0.05, 0.37, 9.7, 10.4, 10.9], "optB88-vdW": [-0.09, 0.4, 9.4, 10.2, 10.7], "RPBE": [-0.01, 0.47, 8.7, 9.6, 10.2], "bonds_at_the_saddle": "H–H 1.59 Å", "log10_prefactor": 13.7}, {"step": "H2* → H2(g)", "times": "8/3", "rev-vdW-DF2": [0.58, 0.58, 9.0, 9.9, 10.6], "r²SCAN+rVV10": [0.73, 0.73, 7.4, 8.6, 9.5], "optB88-vdW": [0.52, 0.52, 9.7, 10.5, 11.1], "RPBE": [0.37, 0.37, 11.2, 11.7, 12.1], "log10_prefactor": 15.0}]}]}, "competing_reactions": {"fastest_steps_of_each_reactant_and_ligand": {"Ni(CO)4*": [{"step": "Ni(CO)4* → Ni(CO)3* + CO*", "note": "Its lowest proposed path had no saddle. Any further barrier is the height of a pose on that path over the lowest one.", "rev-vdW-DF2": [-1.9, 0.08, 11.2, 11.3, 11.4], "r²SCAN+rVV10": [-2.14, 0.0, 12.8, 12.6, 12.5], "optB88-vdW": [-1.71, 0.21, 9.9, 10.2, 10.5], "RPBE": [-1.65, 0.41, 7.7, 8.4, 8.9], "log10_prefactor": 12.0}, {"step": "Ni(CO)4* → Ni(CO)4(g)", "rev-vdW-DF2": [2.02, 2.02, -4.0, -0.4, 2.1], "r²SCAN+rVV10": [2.21, 2.21, -6.0, -2.0, 0.7], "optB88-vdW": [2.09, 2.09, -4.6, -0.9, 1.7], "RPBE": [0.99, 0.99, 7.1, 8.7, 9.9], "log10_prefactor": 17.4}], "Si3H8*": [{"step": "Si3H8* → SiH3SiH2* + SiH3*", "note": "Its lowest proposed path had no saddle. Any further barrier is the height of a pose on that path over the lowest one.", "rev-vdW-DF2": [-1.29, 0.0, 13.0, 13.1, 13.1], "r²SCAN+rVV10": [-1.56, 0.0, 13.0, 13.1, 13.1], "optB88-vdW": [-1.07, 0.0, 13.0, 13.1, 13.1], "RPBE": [-1.13, 0.0, 13.0, 13.1, 13.1], "log10_prefactor": 13.1}, {"step": "Si3H8* → SiH3SiH2SiH2* + H*", "rev-vdW-DF2": [-0.68, 0.02, 13.0, 13.1, 13.1], "r²SCAN+rVV10": [-0.74, 0.02, 13.0, 13.1, 13.1], "optB88-vdW": [-0.48, 0.03, 12.9, 13.0, 13.0], "RPBE": [-0.65, 0.03, 13.0, 13.0, 13.0], "bonds_at_the_saddle": "Si–H 2.10 Å", "log10_prefactor": 13.3}, {"step": "Si3H8* → SiH3SiHSiH3* + H*", "rev-vdW-DF2": [-0.78, 0.49, 8.8, 9.7, 10.3], "r²SCAN+rVV10": [-0.99, 0.52, 8.5, 9.4, 10.1], "optB88-vdW": [-0.46, 0.48, 8.9, 9.8, 10.4], "RPBE": [-0.66, 0.29, 10.9, 11.4, 11.8], "bonds_at_the_saddle": "Si–H 2.59 Å", "log10_prefactor": 14.0}, {"step": "Si3H8* → Si3H8(g)", "rev-vdW-DF2": [3.5, 3.5, -18.2, -11.7, -7.2], "r²SCAN+rVV10": [3.94, 3.94, -22.9, -15.6, -10.5], "optB88-vdW": [3.22, 3.22, -15.2, -9.2, -5.1], "RPBE": [2.22, 2.22, -4.6, -0.5, 2.4], "log10_prefactor": 19.0}], "CO*": [{"step": "CO* → CO(g)", "values": "as above"}, {"step": "CO* → C* + O*", "rev-vdW-DF2": [1.3, 2.29, -12.4, -8.3, -5.4], "r²SCAN+rVV10": [1.13, 2.31, -12.7, -8.5, -5.5], "optB88-vdW": [1.38, 2.23, -11.8, -7.8, -4.9], "RPBE": [1.65, 2.73, -17.1, -12.2, -8.7], "bonds_at_the_saddle": "C–O 1.96 Å", "log10_prefactor": 11.9}]}, "the_precursor_alone": {"about": "One dose and purge of the precursor on the clean face at 400 °C, in rev-vdW-DF2's simulation.", "gases_given_off_less_taken_up_per_nm2": {"CO(g)": 620000, "Ni(CO)4(g)": -160000}, "left_on_each_nm2": {"Ni*": 3.9}, "one_of_its_routes": "Ni(CO)4(g) → Ni(s) + 4 CO(g)", "steps": [{"step": "Ni(CO)4(g) → Ni(CO)4*", "values": "as above"}, {"step": "Ni(CO)4* → Ni(CO)3* + CO*, with no saddle by assumption", "values": "as above"}, {"step": "Ni(CO)3* → Ni(CO)2* + CO*", "values": "as above"}, {"step": "Ni(CO)2* → Ni(CO)* + CO*", "values": "as above"}, {"step": "Ni(CO)* → Ni* + CO*", "values": "as above"}, {"step": "CO* → CO(g)", "times": "4", "values": "as above"}, {"step": "Ni* → Ni(s)", "values": "as above"}]}, "by_thermodynamics": {"about": "Each reactant's most favourable overall reaction by itself or with the film, whatever its rate, among the calculated solids and this network's gases, by rev-vdW-DF2's free energy at 300 °C.", "Ni(CO)4": {"reaction": "74/7 Ni2Si(s) + Ni(CO)4(g) → 5/7 Ni31Si12(s) + 2 SiO2(s) + 4 C(s)", "electronic energy, and free energy at 200, 300 and 400 °C with each gas at 1 bar, in eV": {"rev-vdW-DF2": [-9.59, -7.83, -7.49, -7.15], "r²SCAN+rVV10": [-10.55, -8.79, -8.45, -8.11], "optB88-vdW": [-10.3, -8.54, -8.2, -7.86], "RPBE": [-7.11, -5.35, -5.01, -4.67]}, "agreement": "The functionals agree on the sign at 300 °C, where they differ by up to 3.44 eV, or 47% of its mean size."}, "Si3H8": {"reaction": "3 Ni2Si(s) + Si3H8(g) → 6 NiSi(s) + 4 H2(g)", "electronic energy, and free energy at 200, 300 and 400 °C with each gas at 1 bar, in eV": {"rev-vdW-DF2": [-1.95, -3.32, -3.57, -3.83], "r²SCAN+rVV10": [-1.71, -3.09, -3.33, -3.59], "optB88-vdW": [-1.64, -3.01, -3.25, -3.51], "RPBE": [-1.15, -2.53, -2.77, -3.03]}, "agreement": "The functionals agree on the sign at 300 °C, where they differ by up to 0.80 eV, or 25% of its mean size."}}, "decomposition_in_the_gas": {"method": "Single points in Gaussian bases in our DFT code, on PBE0-D3(BJ) structures, for the single steps that a search with the learned potential OrbMol-v2 found likeliest. Saddles have transition-state theory's rates, and bonds that break without one a ceiling, from rejoining at every collision. The rates are for 10 Pa of the vapour in 100 Pa of N2, and are forward ones alone, so less is lost where the products rejoin. Surfaces, chains and routes of several steps aren't counted, and can be far faster. Against 5 measured rates of silanes' and aluminium alkyls' eliminations at high pressure, the rates were off by a mean factor of 18.1 in ωB97M-V, 19.8 in PBE0-D3(BJ) and 86.0 in r²SCAN-D4. As free-energy barriers, in ωB97M-V, 8 differences between them of over 0.2 eV (0.68 on average) were 29% off, and 100% had the right sign. So ωB97M-V missed our pass mark (tenfold, with differences under 50% off and 85% right in sign). No transition metal's rate was checked, nor the slowing at low pressure. These rates aren't in the simulation.", "Ni(CO)4": {"fastest_at_400_°C": "Ni(CO)4 → Ni(CO)3 + CO", "doubts": ["Some of these results are doubtful; see the notes after them."], "log10 of a ceiling on the calculated channels' forward rate per second at 200, 300 and 400 °C": {"ωB97M-V": [4.4, 5.4, 6.0], "PBE0-D3(BJ)": [3.4, 4.7, 5.5], "r²SCAN-D4": [1.8, 3.6, 4.7], "ωB97M(2)": [0.3, 2.5, 3.9], "CCSD(T)": [2.6, 4.2, 5.1]}, "notes_on_the_results": {"doubts": ["ωB97M-V's energy of Ni(CO)4 → Ni(CO)3 + CO is 29 kJ/mol below CCSD(T)'s 131 (both electronic), so the main value is unsure."]}}, "Si3H8": {"fastest_at_400_°C": "Si3H8 → SiH3SiH + SiH4", "log10 of a ceiling on the calculated channels' forward rate per second at 200, 300 and 400 °C": {"ωB97M-V": [-6.4, -2.3, 0.6], "PBE0-D3(BJ)": [-8.8, -4.2, -1.2], "r²SCAN-D4": [-8.9, -4.2, -1.1], "ωB97M(2)": [-6.9, -2.7, 0.2], "CCSD(T)": [-7.0, -2.7, 0.2]}}}}, "simulated_growth": {"about": "Simulated every 25 °C. Growth is the metal's atoms a nm² in the last cycle, and counts from 0.15. It's unlimited, as in chemical vapour deposition, if it's over 30 or if a dose of the precursor by itself still deposits over a quarter as much after 200 to 1,900 s of it, on the shared steps, which lack any traps or routes that this cycle's add. That deposit may then still be changing, by tenfold or more. What one reactant deposits otherwise is named at about that share, and etching is a net loss of the metal. Such rates assume an endless supply of gas. Self-limited growth needn't be saturated, since the cycle may clear the residues that stop a reactant by itself. A window is where growth is self-limited, the metal's share of the deposit is within 9 at.% of the film's, the precursor doesn't go on depositing with its residues, and no foreign solid is named. One is named only if it's favoured at the end of every dose (in unlimited growth, of the precursor's), among the elements and the incomplete set of compounds, nearly all binary, that were calculated. The face also has to hold over one atom a nm² of each of its foreign elements, even if only in whole ligands, so a solid may be favoured within a window too. Of several, the one that gains most for each of its atoms is named, though another may be more stable. All four functionals put every checked deposition from a halide, a carbonyl or RuO4 too far uphill, by about half of its enthalpy's mean size, so a lack of growth, or etching, may be false even where they agree.", "doubt": "Any metal from the precursor by itself grows at this compound face's rates, though it would soon cover the face, so such growth may be false. The precursor's carbon has no sink in the model's main runs, so any that stays shuts the face, and limits the growth by assumption. A lack of deposition by the precursor alone, or a window's upper end, is therefore no sign that it's stable. In the other limit, if its carbon can also become graphite with no barrier, which may be too easy, the precursor alone first goes on depositing at 50 °C in rev-vdW-DF2. Only bare C atoms and chains become graphite, so any other fragments can jam the face, and delay that by over 100 K. Near or below the simulated amounts of Si*, DFT's layers rebuild the face or react, so their saturation is unsure, and a real face may go on reacting.", "rev-vdW-DF2": {"outcomes": {"50 to 75 °C": "unlimited growth, off the film's composition", "100 °C": "unlimited growth, off the film's composition, with solid SiO2 favoured", "125 to 650 °C": "unlimited growth, off the film's composition, with solid C favoured"}, "°C": [100, 150, 200, 250, 300, 350, 400], "Ni in a cycle": [1700, 10000, 51000, 150000, 170000, 160000, 160000], "Si in a cycle": [3400, 20000, 100000, 300000, 340000, 320000, 310000], "Ni from the precursor alone, with no sink for its carbon": [1600, 10000, 51000, 150000, 170000, 160000, 160000], "Ni from the precursor alone, if its residues can form solids, and its carbon graphite, with no barrier": [1600, 10000, 51000, 150000, 170000, 160000, 160000], "C left in broken ligands by its first dose": [0, 0, 0, 0, 0, 0, 0]}, "r²SCAN+rVV10": {"outcomes": {"50 °C": "unlimited growth, off the film's composition", "75 to 125 °C": "unlimited growth, off the film's composition, with solid SiO2 favoured", "150 to 650 °C": "unlimited growth, off the film's composition, with solid C favoured"}, "°C": [100, 150, 200, 250, 300, 350, 400], "Ni in a cycle": [690, 4700, 22000, 91000, 160000, 160000, 160000], "Si in a cycle": [1100, 6800, 45000, 180000, 320000, 320000, 310000], "Ni from the precursor alone, with no sink for its carbon": [680, 4600, 22000, 91000, 160000, 160000, 160000], "Ni from the precursor alone, if its residues can form solids, and its carbon graphite, with no barrier": [680, 4600, 22000, 91000, 160000, 160000, 160000], "C left in broken ligands by its first dose": [0, 0, 0, 0, 0, 0, 0]}, "optB88-vdW": {"outcomes": {"50 °C": "unlimited growth, off the film's composition", "75 °C": "unlimited growth, off the film's composition, with solid SiO2 favoured", "100 to 625 °C": "unlimited growth, off the film's composition, with solid C favoured", "650 °C": "unlimited growth, off the film's composition"}, "°C": [100, 150, 200, 250, 300, 350, 400], "Ni in a cycle": [5700, 35000, 130000, 170000, 170000, 160000, 160000], "Si in a cycle": [12000, 70000, 270000, 350000, 340000, 320000, 310000], "Ni from the precursor alone, with no sink for its carbon": [5700, 35000, 130000, 170000, 170000, 160000, 160000], "Ni from the precursor alone, if its residues can form solids, and its carbon graphite, with no barrier": [5700, 35000, 130000, 170000, 170000, 160000, 160000], "C left in broken ligands by its first dose": [0, 0, 0, 0, 0, 0, 0]}, "RPBE": {"outcomes": {"50 to 150 °C": "unlimited growth, off the film's composition; a dose converts or removes nearly all of the main solid within reach, so the amounts may depend on that assumed depth", "175 to 200 °C": "unlimited growth, off the film's composition, with solid C favoured", "225 to 275 °C": "unlimited growth, off the film's composition", "300 to 500 °C": "unlimited growth, off the film's composition, with solid C favoured", "525 to 650 °C": "unlimited growth, off the film's composition"}, "°C": [100, 150, 200, 250, 300, 350, 400], "Ni in a cycle": [130, 400, 1700, 7500, 28000, 84000, 140000], "Si in a cycle": [260, 790, 3500, 15000, 56000, 170000, 240000], "Ni from the precursor alone, with no sink for its carbon": [59, 320, 1700, 7500, 28000, 84000, 140000], "Ni from the precursor alone, if its residues can form solids, and its carbon graphite, with no barrier": [59, 320, 1700, 7500, 28000, 84000, 140000], "C left in broken ligands by its first dose": [0, 0, 0, 0, 0, 0, 0]}, "rev-vdW-DF2, if every adsorbate crowds every other": {"50 to 75 °C": "unlimited growth, off the film's composition", "100 °C": "unlimited growth", "125 to 150 °C": "unlimited growth, off the film's composition", "175 to 575 °C": "unlimited growth, off the film's composition, with solid C favoured", "600 to 650 °C": "unlimited growth, off the film's composition"}}, "one_simulated_cycle": {"about": "Cycle 100 of rev-vdW-DF2's simulation at 50 °C, on each nm². Only the largest amounts are given.", "doses": [{"dose": "Ni(CO)4", "gases_given_off_less_taken_up": {"CO(g)": 740, "Ni(CO)4(g)": -180, "H2(g)": 0.18}, "left_after_its_purge": {"Ni(CO)3*": 2.8, "Ni*": 2.0, "CO*": 0.75, "Ni(CO)*": 0.19}, "change_in_solids": {"Ni(s)": 110, "Ni3Si(s)": 24, "NiSi2(s)": -5.0, "Ni31Si12(s)": 0.042}}, {"dose": "Si3H8", "gases_given_off_less_taken_up": {"H2(g)": 490, "Si3H8(g)": -120, "CO(g)": 1.7}, "left_after_its_purge": {"Si*": 15, "CO*": 7.7, "SiH3SiH2*": 0.07}, "change_in_solids": {"NiSi2(s)": 190, "Ni(s)": -110, "Ni3Si(s)": -24, "Ni31Si12(s)": -0.042}}]}, "simulated_window_up_to_400_°C": {"rev-vdW-DF2": "none", "r²SCAN+rVV10": "none", "optB88-vdW": "none", "RPBE": "none", "agreement": "No functional has one.", "rev-vdW-DF2, if every adsorbate crowds every other": "none"}}